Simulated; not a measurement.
{"property": "adsorption energy", "adsorbate": "H2S", "adsorbate_name": "hydrogen sulfide", "adsorbate_formula": "H2S", "surface": "bare Rh(111)", "series": ["Adsorption of the hydrides of Si, P, S and Cl on bare Rh(111), changing the element", "Adsorption of the hydrides of group 16 on bare Rh(111), changing the element", "Adsorption of H2S and the thiols, RSH, on bare Rh(111), changing the group R", "Adsorption of H2S on the close-packed faces of bare metals, changing the metal"], "definition": "The energy of the slab with one adsorbate, less those of the relaxed clean slab and the free adsorbate, so that a negative one means binding. It has no zero-point, thermal or spin–orbit term.", "method": "Plane-wave PAW DFT, with a dipole correction and Gaussian smearing of 0.2 eV, extrapolated to none. r²SCAN+rVV10 relaxed the slabs at a cutoff of 570 eV with a shifted 2×2 mesh, and their energies are single points with a Γ-centred 3×3 mesh. rev-vdW-DF2, vdW-DF2 and RPBE each relaxed the lowest structure and its references again, with no search of its own (so a looser form may be lower in it) and with the slab scaled to its own lattice, at 510 eV (570 for vdW-DF2). The free adsorbate is in a box, at Γ with 0.01 eV of smearing. The DFT code's cutoffs are the middle of a smooth edge, and its single points have its search for lower electronic states. The slab's runs have no spin, though r²SCAN+rVV10 would lower the clean one's free energy at this smearing by 0.10 eV by making it magnetic, which is probably an artefact.", "slab": "The slab was cut from the bulk crystal, with 4 atomic layers. The lowest 2 are held at the bulk's places. Its cell has 64 Rh, and one adsorbate on one side, which is 1.01 per nm².", "search": "The learned potential PET-MAD with D3 and another learned potential proposed poses from 208 starts and 24 further moves. DFT took a few steps in 12 trials, and went on to relax 5. The search was for the whole molecule, and didn't look for its reactions, whose products may lie much lower. Starts were put in contact, so a barrier may lie between the gas and a structure here.", "known_errors": "Against 16 measured energies of NH₃ and small organic molecules on Cu, Ag, Au and Pt, r²SCAN+rVV10 failed our check. It missed them by 0.22 eV on average (31% of their mean), always binding too strongly, and changes between like cases by 0.22 eV (42%). The other methods' errors in the energies were 11% in rev-vdW-DF2, 34% in vdW-DF2 and 55% in RPBE (4 cases). Against the RPA on its own structures, on Cu, Ru, Mo and TiN, r²SCAN+rVV10 bound molecules more strongly by 0.42 eV on average (44%, in 38 cases), and atoms and radicals by 0.45 eV (12%, in 17). rev-vdW-DF2 did so by 21% and 13%. In 70 random cases, two searches that were at least as thorough as this one differed by over 0.05 eV in five (by up to 1.2 eV, or about 50%), and in a sixth only one of them found a minimum with the molecule whole. So a lower structure is missed in a few per cent or more. In 25 cases, 1.3 to 2 times the area moved the energy by 0.02 eV on average (1%), and 0.19 at most. On ten metallic faces two more held layers moved CO's and O's energies by 0.06 eV on average (2%), and by 0.13 at most.", "adsorption_energy_eV": {"r²SCAN+rVV10": -1.2, "rev-vdW-DF2": -1.03, "vdW-DF2": -0.38, "RPBE": -0.38}, "agreement": "The 4 functionals agree on the sign. They span 0.82 eV, or 68% of r²SCAN+rVV10's value.", "lower_product_from_another_start": {"about": "So in r²SCAN+rVV10 the whole adsorbate is at best metastable. The barrier to this wasn't calculated and may be high, and other products may lie lower.", "binding": "It is split into S (bonded to the surface's Rh) and 2 × H (bonded to the surface's Rh). Within the adsorbate 2 S–H bonds opened.", "energy_from_the_same_zero_eV": {"r²SCAN+rVV10": -3.65, "rev-vdW-DF2": -3.34, "vdW-DF2": -2.22, "RPBE": -2.59}}, "log10_of_the_desorption_rate_per_s": {"about": "Only an estimate, which takes the binding energy for the barrier. Its prefactor of 1e15 per second is assumed, and could be off by two or three powers of ten. Each 0.1 eV of error in the energy is about another, and r²SCAN+rVV10 mostly binds too strongly, so the true rate is probably higher, and may lie outside the range. A reaction may come first.", "150 °C": {"r²SCAN+rVV10": 1, "range_over_the_functionals": [1, 10]}, "300 °C": {"r²SCAN+rVV10": 4, "range_over_the_functionals": [4, 12]}}, "in_r²SCAN+rVV10": {"geometry": {"about": "A bond here is a distance within 0.4 Å of the sum of two covalent radii, or 0.3 Å with H.", "binding": "Its S is bonded to 2 Rh of the surface.", "bonds_to_the_surface": {"adsorbate S (which had bonds to 2 H) to surface Rh": {"ang": [2.25, 2.25], "bond_index_ICOBI": [0.4, 0.4]}}, "height_of_its_lowest_S_over_the_outermost_Rh_ang": 1.86, "its_most_changed_bonds_free_and_adsorbed_ang": {"S–H": [[1.341, 1.361], [1.341, 1.361]]}, "angles_free_and_adsorbed_deg": {"at its bonded S": [[91.9], [94.3]]}, "largest_move_in_the_slab_but_for_H_ang": {"Rh": 0.12}, "shortest_distance_to_its_periodic_images_ang": 9.03}, "parts_of_the_energy_eV": {"straining_the_slab": 0.16, "straining_the_adsorbate": 0.02, "joining_the_two_in_those_shapes": -1.38}, "rVV10's_term_within_the_whole_eV": -0.26, "bader_charges_e": {"net_on_the_adsorbate's_atoms": 0.08, "at_its_closest_bonds_before_and_after": {"adsorbate S (which had bonds to 2 H)": [0.06, 0.05], "surface Rh": [-0.06, 0.0]}}, "dipole_of_the_free_adsorbate_debye": 1.01, "work_function_clean_and_covered_eV": [5.23, 4.44], "d_band_centre_of_the_clean_site_from_the_fermi_level_eV": {"Rh": -1.91}, "vibrations": {"about": "Harmonic and unscaled. The slab is fixed but for atoms bonded to the adsorbate (unless 6.5 or more times as heavy as their partner), so some modes are partly the slab's. The zero-point change is with all of it fixed. The adsorbed list has only modes with over 12% of their kinetic energy on the adsorbate. Modes against the surface are rough, and those under 100 cm⁻¹ aren't listed.", "free_per_cm": [2717, 2702, 1202], "adsorbed_per_cm": [2472, 2469, 1175, 500, 439, 432, 302, 238, 173, 126, 121], "change_of_zero_point_energy_on_adsorption_eV": 0.09}, "other_relaxed_structures": [{"binding": "Its S is bonded to 1 Rh of the surface.", "closest_bonds": ["adsorbate S (which had bonds to 2 H) to surface Rh, 2.27 Å"], "energy_from_the_same_zero_eV": -1.2}], "structure": {"about": "In Å, from the slab's nearest atom, with z along the outward normal.", "cell_ang": [[10.714, 0.0, 0.0], [-5.357, 9.279, 0.0], [0.0, 0.0, 23.0]], "adsorbate": ["S 1.38 -0.04 1.77", "H 1.39 0.96 2.69", "H 1.38 -1.03 2.70"], "nearest_atoms_of_the_slab": ["Rh 0.00 0.00 0.00", "Rh 2.77 0.00 0.00", "Rh 1.39 -2.38 -0.12", "Rh 1.38 2.36 -0.11", "Rh -1.31 -2.35 -0.11", "Rh 4.08 -2.35 -0.10", "Rh 4.08 2.32 -0.11", "Rh -1.31 2.33 -0.11", "Rh 1.39 0.75 -2.25", "Rh -2.65 -0.02 -0.10"]}}, "as_the_other_functionals_relaxed_it": {"rev-vdW-DF2": {"lattice_longer_by_percent": 0.6, "bond_from_its_S_to_Rh_ang": 2.27}, "vdW-DF2": {"lattice_longer_by_percent": 4.3, "bond_from_its_S_to_Rh_ang": 2.41}, "RPBE": {"lattice_longer_by_percent": 1.7, "bond_from_its_S_to_Rh_ang": 2.29}}, "orbital_levels_from_the_vacuum_eV": {"about": "An empty level within 1.2 eV of the vacuum is left out.", "r²SCAN+rVV10": {"free_adsorbate": {"highest_filled": -6.54}}}, "runs_below": "They are those on the slab with its adsorbate, and any that ran out of memory. The references' had like inputs, and are left out with their warnings. The first steps were stopped after six on purpose, which the DFT code can call a failure.", "run_times": ["relaxations with a learned potential, and not DFT (67 atoms): 5 s on one shared H100.", "search for poses with the learned potential PET-MAD-S 1.6.0 and D3 (67 atoms): 628 s on 16 vCPUs (AMD EPYC).", "r²SCAN+rVV10 first steps from several poses in the DFT code, 4 runs (67 atoms): 156 to 878 s each on 8 vCPUs (AMD EPYC).", "r²SCAN+rVV10 relaxation, 2 runs (67 atoms): 83 to 261 s each on 8 vCPUs (AMD EPYC).", "r²SCAN+rVV10 forces at displaced structures, for vibrations, in the DFT code (67 atoms): 1,694 s on 8 vCPUs (AMD EPYC).", "r²SCAN+rVV10 single point, 3 runs (67 atoms): 233 to 478 s each on 8 vCPUs (AMD EPYC).", "rev-vdW-DF2 relaxation, 2 runs (67 atoms): 78 to 140 s each on 8 vCPUs (AMD EPYC, Intel Xeon).", "rev-vdW-DF2 single point, 2 runs (67 atoms): 60 to 79 s each on 8 vCPUs (AMD EPYC).", "vdW-DF2 relaxation, 2 runs (67 atoms): 117 to 256 s each on 8 vCPUs (AMD EPYC, Intel Xeon).", "vdW-DF2 single point, 2 runs (67 atoms): 82 to 139 s each on 8 vCPUs (AMD EPYC, Intel Xeon).", "RPBE relaxation, 2 runs (67 atoms): 88 to 102 s each on 8 vCPUs (AMD EPYC, Intel Xeon).", "RPBE single point, 2 runs (67 atoms): 56 to 80 s each on 8 vCPUs (AMD EPYC)."]}